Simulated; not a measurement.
{"formula": "SrTi4O8", "space_group": "P-1", "property": "altermagnetism and spin splitting", "method": {"name": "r²SCAN+U (U = 1.4 eV on Ti)", "program": "dft", "known_error": "Its classing of a given order agreed with a second analysis for all 137 antiferromagnets in our tests, so it is as sure as the calculated order and structure."}, "notes": ["These values belong to the calculated collinear order, which may well not be the real one, and another order would have others.", "The remaining notes are on the crystal's structure and ground state.", "r²SCAN+U can choose the wrong magnetic order, or give one to a crystal that really has none.", "A U can give moments to a compound with one d electron that really has none, as it does the metal SrVO₃, and VO₂, whose ions really pair.", "With a U, an order of the d orbitals can distort a crystal far more than it really does."], "structure": {"cell": {"a": 6.006, "b": 6.022, "c": 6.625, "alpha": 63.21, "beta": 78.73, "gamma": 60.62}, "sites": [["Sr", "1a", 0, 0, 0], ["Ti", "2i", 0.0101, 0.7191, 0.553], ["Ti", "2i", 0.4984, 0.2485, 0.5053], ["O", "2i", 0.155, 0.3245, 0.6807], ["O", "2i", 0.1575, 0.8432, 0.6777], ["O", "2i", 0.3058, 0.6842, 0.342], ["O", "2i", 0.319, 0.1868, 0.328]], "relaxed_in": "r²SCAN+U (U = 1.4 eV on Ti)", "starting_structure": "a calculated one from the Alexandria database"}, "values": {"is_altermagnet": false, "largest_spin_moment_within_a_sphere_μB": 0.64, "best_other_order_less_best_altermagnet_meV_per_magnetic_atom": -13}, "ground_state": {"method": "r²SCAN+U", "program": "dft", "energy_above_hull_meV_per_atom": 78, "magnetic_order": "antiferromagnetic"}, "notes_on_the_results": {"notes": ["In the calculated order, spins are opposed in all of the Ti2–Ti2 pairs at 3.01 Å. An element's sites are numbered as they come in the structure. The real crystal's pattern can be another.", "It isn't an altermagnet, since an inversion takes one spin's atoms to the other's, which makes the two spins' bands the same at every k-point. Of the orders that were searched, the best altermagnet lies 13 meV per magnetic atom higher. That compares the best order of each sort on the structure and k-points of the search's rougher runs, and so leaves out what each gains by relaxing.", "The remaining notes are on the crystal's structure and ground state.", "The crystal's relaxation began in space group C2/m with 13 atoms in the primitive cell, and didn't keep that symmetry.", "Against the structure on which the magnetic orders were first compared, the lowest one's relaxation shifts atoms by up to 0.07 Å."]}}